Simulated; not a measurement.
{"formula": "LiCaAlSi2", "space_group": "I-4m2", "property": "plasma frequency and Fermi velocity", "method": {"name": "r²SCAN", "program": "The DFT code and BoltzTraP2 26.3.1", "known_error": "In our tests on 28 metals, its plasma frequencies missed the measured ones by 13% in the median and were mostly too high, most of all in the magnets Fe and FeSn, at 1.7 and 2.6 times the measured."}, "notes": ["BoltzTraP2 interpolated the bands from 1391 irreducible k-points. The sums over the Fermi surface are at 300 K, without spin–orbit coupling. The plasma frequency is Drude's, unscreened. All electrons are taken to have one mean free path λ, which isn't calculated. Correlations that make electrons heavier are left out."], "values": {"plasma_frequency_eV": 2.97, "rms_fermi_velocity_1e5_m_per_s": 5.04, "resistivity_times_mean_free_path_1e-16_ohm_m2": 30.6, "lowest_plasma_frequency_eV": 2.94, "highest_plasma_frequency_eV": 3.04, "resistivity_times_mean_free_path_along_best_axis_1e-16_ohm_m2": 30.0, "resistivity_times_mean_free_path_along_worst_axis_1e-16_ohm_m2": 30.9}, "structure": {"cell": {"a": 4.192, "c": 10.567}, "sites": [["Li", "2a", 0, 0, 0], ["Ca", "2c", 0, 0.5, 0.25], ["Al", "2b", 0, 0, 0.5], ["Si", "4f", 0, 0.5, 0.6383]], "relaxed_in": "r²SCAN", "starting_structure": "a calculated one from the Alexandria database"}, "ground_state": {"method": "r²SCAN", "program": "dft", "energy_above_hull_meV_per_atom": 0, "magnetic_order": "none"}, "notes_on_the_results": {"notes": ["The plasma frequency is 2.94 eV in the ab plane and 3.04 along c, with a root mean square of 2.97. On their own k-mesh, these sums have 0.25 states per eV and atom at the Fermi level.", "The resistivity times λ is 30.9 × 10⁻¹⁶ Ω m² in the ab plane and 30.0 along c, with a harmonic mean of 30.6."]}, "run_times": {"this_property": ["r²SCAN single point with band energies, 5 runs (5 atoms, 512 k-points): from 5 s (bands at 89 k-points) to 24 s (bands at 320 k-points) on 4 vCPUs, summing to 64 s.", "r²SCAN single point with band energies, 2 runs (5 atoms, 512 k-points): 6 s (bands at 1,391 k-points) and 7 s (bands at 525 k-points) on 16 vCPUs.", "BoltzTraP2, band interpolation and Boltzmann transport, 4 runs (5 atoms, 4 bands): from 6 s (525 irreducible k-points) to 13 s (1,391 irreducible k-points) on 4 vCPUs (AMD EPYC), summing to 36 s.", "Together these used 10 vCPU-minutes."]}}